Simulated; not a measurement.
{"formula": "Cs2UI5Cl", "space_group": "I4mm", "property": "orbital make-up of the electronic states", "method": {"name": "r²SCAN+U (U = 1 eV on uranium), with Löwdin's projections of the states", "program": "dft", "known_error": "We haven't tested it with a U on an f shell, and without a U another choice of orbitals often changes a share by 10 to 60% of itself, and typically moves a centre by 0.1 eV, or by 0.3 for an early metal's d and 0.7 for a metal's p."}, "notes": ["The DFT code projects the states on free atoms' orbitals, made orthogonal by Löwdin's method, and our own script averages over energy, so counts and shares are approximate.", "A shell's centre is the mean energy of the middle 80% of its filled states, over all its element's atoms, and its marks are the means around their 10% and 90% points. Its count includes its share of the bonds, so a formally empty shell has one too.", "Energies are from the valence-band top, and states are counted down to −12 eV, or −17 for Cs 5p, U 6d, I 5p and Cl 3p. A shell may have gaps between its marks, so its centre is a mean and needn't be a level. Weight in a distant band can pull a mark far out, and the centre too.", "The U lowers the filled states of the shell that it acts on and raises the empty ones, so these figures depend on its size.", "In reality the 5f states of U are much changed by spin–orbit coupling and by correlation, which are left out, so their figures are only a rough guide.", "The shares of the highest filled and the lowest empty state are means over any states that are degenerate with them. Those within 0.3 eV can differ, since a flatter band nearby can outweigh that state.", "The rest of the states lies in shells that aren't named, such as most elements' outer s, or in no orbital, as between the atoms. Most metals' empty p shells aren't projected on, so their neighbours' counts and shares take in part of that weight.", "The empty d shell of Cs isn't projected on, so the other atoms' shares take in part of that weight.", "The d shell of U is wide enough to take in part of the neighbours' states, so its weight in the filled states can be too high.", "These states are calculated without spin–orbit coupling, which would split Cs 5p and I 5p.", "The remaining notes are on the crystal's structure and ground state.", "The ground state's moments on uranium are the spins alone, without the orbital moments that spin–orbit coupling brings. The real moments on uranium, and their order, may be quite different, or they may vanish.", "In our tests on UO₂, CeO₂ and CeF₃, the gap in r²SCAN+U was about 1 to 3 eV too narrow (against the measured gaps in Chen and Kaltsoyannis, J. Phys. Chem. C 126, 11426, 2022; Lukens et al., Chemical Science, 2023; and Itoh et al., Journal of Luminescence, 2009).", "With spin–orbit coupling a gap in r²SCAN+U is usually too narrow, so it needn't be nearer the real one than the gap without.", "r²SCAN+U can choose the wrong magnetic order, or give one to a crystal that really has none."], "caution": "The crystal's structure or ground state is in some doubt; see the notes after the results.", "values": {"filled_shells": {"Cs 5p": {"electrons_per_atom": 6.0, "centre_eV": -7.56, "lower_mark_eV": -7.6, "upper_mark_eV": -7.5}, "U 6d": {"electrons_per_atom": 2.4, "centre_eV": null, "lower_mark_eV": null, "upper_mark_eV": -1.3}, "U 5f": {"electrons_per_atom": 2.8, "centre_eV": -0.63, "lower_mark_eV": -1.6, "upper_mark_eV": -0.1}, "I 5p": {"electrons_per_atom": 5.4, "centre_eV": -1.2, "lower_mark_eV": -2.2, "upper_mark_eV": -0.3}, "Cl 3p": {"electrons_per_atom": 5.4, "centre_eV": -2.66, "lower_mark_eV": -3.2, "upper_mark_eV": -1.5}}, "shares_within_0.3_eV_of_the_valence_band_top_percent": {"I 5p": 64, "U 5f": 33, "Cl 3p": 1, "the rest": 1}, "shares_within_0.3_eV_of_the_conduction_band_bottom_percent": {"U 5f": 93, "I 5p": 5, "Cl 3p": 2, "the rest": 1}, "shares_of_the_highest_filled_state_percent": {"I 5p": 52, "U 5f": 45, "Cl 3p": 2, "the rest": 1}, "shares_of_the_lowest_empty_state_percent": {"U 5f": 93, "I 5p": 4, "Cl 3p": 2, "the rest": 1}}, "structure": {"cell": {"a": 8.584, "c": 11.525}, "sites": [["Cs", "4b", 0, 0.5, 0], ["U", "2a", 0, 0, 0.2454], ["I", "2a", 0, 0, 0.5054], ["I", "8c", 0.2502, 0.2502, 0.2508], ["Cl", "2a", 0, 0, 0.0218]], "relaxed_in": "r²SCAN+U (U = 1 eV on uranium)", "starting_structure": "a calculated one from the Alexandria database"}, "ground_state": {"method": "r²SCAN+U", "program": "dft", "energy_above_hull_meV_per_atom": 5, "magnetic_order": "antiferromagnetic", "kind_of_order_is_decided_in_this_method": false}, "notes_on_the_results": {"notes": ["Part of U 6d lies far down, among the s bands, which pull its lower mark down to −11.8 eV, and can pull its centre too, which comes out at −3.31 eV, so neither is given as a value.", "The highest energy at which Cs 5p holds most of the states is −7.52 eV, and the next band begins 4.10 eV above that.", "The remaining notes are on the crystal's structure and ground state.", "The magnetic order is undecided, since the lowest states are too close to rank with confidence. The spins lie 8.3 Å or more apart and hardly couple, so they would be paramagnetic at all but the lowest temperatures.", "An order of the f orbitals strains the crystal by up to 0.8%, which is averaged out in the structure that is given.", "The electrons with a U may settle in several states, and this is the lowest that a search found in this cell."]}, "run_times": {"this_property": ["r²SCAN+U single point with density of states (18 atoms, 3×3×3 k-mesh, 245-point k-mesh for the density of states, spin-polarised): 3.2 min on 16 vCPUs (AMD EPYC)."]}}